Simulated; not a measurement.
{"formula": "Ba2In2O5", "space_group": "Ima2", "property": "point defect", "of": {"defect": "Cr on In's site", "site": ["In", "4b", 0.25, 0.5633, 0.0263]}, "method": {"name": "r²SCAN supercell at one k-point, searched from several starting structures in PBEsol, relaxed in VASP, given its energies by single points in our DFT code, corrected for its size, and set against HSE06's band edges", "program": "VASP 6.6.1 for the supercells' structures, with our DFT code for their energies, our DFT code for the band edges and the permittivity, and pydefect 0.10.1 for the correction", "known_error": "Twenty-nine levels of Ti to Cu, nearly all in tetrahedral semiconductors, were 0.2 eV from measured ones on average, but both in gaps of over 3.5 eV were 0.8 too high; formation energies were 0.5 eV off for Schottky and Frenkel pairs, nearly all in halides, and a like calculation of neutral oxygen vacancies was 0.8 eV off. All those tests but the oxygen vacancies' had VASP's energies for the supercells, and not our DFT code's. The cells weren't relaxed again in our DFT code, which would usually change the energies only slightly. A capture's relaxation and emission peak are more sensitive to that."}, "notes": ["The remaining notes are on the crystal's structure and ground state.", "The gap of an oxide of Zn, Cd, In or tetravalent Sn in r²SCAN is often half the real one."], "caution": "Some of these results are doubtful; see the notes after them.", "structure": {"cell": {"a": 16.709, "b": 6.135, "c": 5.983}, "sites": [["Ba", "8c", 0.1089, 0.0153, 0], ["In", "4a", 0, 0, 0.4952], ["In", "4b", 0.25, 0.5633, 0.0263], ["O", "4b", 0.25, 0.6332, 0.3687], ["O", "8c", 0.0081, 0.7459, 0.2488], ["O", "8c", 0.1371, 0.0537, 0.4742]], "relaxed_in": "r²SCAN", "starting_structure": "a calculated one from the Materials Project"}, "values": {"host_band_gap_eV": 2.19, "stable_charges": [3, 2, 1, 0], "further_charges_may_be_stable": true, "transition_levels": [{"charges": "+3/+2", "above_valence_band_eV": 0.26, "below_conduction_band_eV": 1.93}, {"charges": "+2/+1", "above_valence_band_eV": 1.26, "below_conduction_band_eV": 0.93}, {"charges": "+1/0", "above_valence_band_eV": null, "below_conduction_band_eV": null}], "formation_energy_with_fermi_level_at_valence_band_top_eV": {"+3": -3.05, "+2": -2.79, "+1": -1.54, "0": null}, "formation_energy_with_fermi_level_in_mid_gap_eV": -0.61, "growth_for_these_energies": {"favours_the_defect": "most", "chemical_potentials_from_elements_at_0_K_eV": {"Cr": -1.81, "In": -0.01}, "in_equilibrium_with": ["solid BaIn₂O₄ from OQMD", "solid BaIn₇ (structure by analogy)", "solid Ba₂CrO₄ from the Materials Project"]}, "unpaired_electrons": {"+3": 0, "+2": 1, "+1": 2}, "capture_of_a_carrier": {"charge_before": 1, "captures": "hole", "zero_phonon_line_eV": 1.26, "relaxation_energy_eV": null, "mean_phonon_energy_meV": null, "huang_rhys_factor": null, "classical_barrier_to_nonradiative_capture_eV": null, "emission_peak_if_radiative_eV": null, "emission_width_at_300_K_eV": null}}, "ground_state": {"method": "r²SCAN", "program": "our DFT code", "energy_above_hull_meV_per_atom": 1, "magnetic_order": "none"}, "notes_on_the_results": {"notes": ["Charges from +3 to +1 were calculated, in a supercell of 90 atoms whose images lie 12.6 Å apart. There, at one mean-value k-point, away from Γ, VASP relaxed 16 defect structures with PBEsol, and then, with r²SCAN, the best at each charge that the defect held. A relaxation stops, often at its first step in the second functional, once it is predicted to gain under 4 meV more in the first or 8 meV in the second, and that gain is counted. One that runs out of steps may have up to 50 meV left. The size correction (after Kumagai and Oba) uses a static permittivity of 13.0 to 16.7 by axis. Of two sites it is on the one that is lowest at a charge of +3, by 1.29 eV in PBEsol. Its other charges were started only there, and on another site its levels may differ.", "Aligned by the mean electrostatic potential, HSE06's valence-band top lies 0.57 eV below r²SCAN's, and its conduction-band bottom 0.23 eV above r²SCAN's, whose gap is 1.38 eV with the supercell's settings. Unless it is said below, a deep level stays put while those edges move, so its depth changes by that edge's shift.", "The formation energies and levels are from single points in our DFT code with r²SCAN, at the same k-point, on the structures that VASP relaxed: the perfect cell's and the defect's at charges of +3, +2 and +1. The elements' energies are our DFT code's too, as the chemical potentials are. The structures, the spins, the orbitals that decide which states count, the band masses and the relaxation that follows a capture are VASP's. So are r²SCAN's own gap and band edges above.", "The level (+1/0) isn't given: a further electron may well be held like the one before it, but this method can't show how deeply. It isn't known whether the defect can turn negative.", "At a charge of +3, it has 4 O at 1.63 to 1.67 Å, where In had 4 O at 2.04 to 2.09 Å. At a charge of +2, with one unpaired electron and 86% of the atoms' spin on one Cr, it has 4 O at 1.66 to 1.75 Å, where In had 4 O at 2.04 to 2.09 Å. At a charge of +1, with two unpaired electrons and 95% of the atoms' spin on one Cr, it has 4 O at 1.72 to 1.82 Å, where In had 4 O at 2.04 to 2.09 Å.", "These energies put the crystal 1 meV per atom above its competing phases of other formulas, which is within the functional's error, so it is taken as level with them, which narrows the chemical potentials' range or fixes them.", "At a charge of +1 the defect can capture a hole from the valence-band top, which frees 1.26 eV. The energy that the atoms then give to phonons is uncertain, since before they move the captured carrier may lie partly in a band, so it isn't given, and nor is what follows from it. Any error in HSE06's gap passes into these energies. Transitions within Cr's own d or f shells weren't calculated.", "At a charge of +1 at least one starting structure didn't settle, or rearranged the whole cell, and is left out. Where Cr has a partly filled d or f shell, its levels are less sure, since r²SCAN misplaces such a shell. That near the valence-band top, and at so high a charge, (+3/+2) may not lie in the gap at all, given the error of the correction for the cell's size.", "These numbers aren't settled, and are only for information. With the Fermi level at the valence-band top, the formation energy came out at 0.63 eV or less at a charge of 0. A bound isn't a run's energy, but that of the next charge with a weakly bound carrier added.", "O₂ is taken as no richer than at 1000 K and 1 bar, and all else is at 0 K. With the Fermi level less than 1.54 eV above the valence-band top its energy is below zero, so it would form until it had pushed the Fermi level back.", "The level (+3/+2) lies inside r²SCAN's own valence band, and would leave the gap if it moved with that edge to HSE06's. Only the nearest neighbours are listed, so longer bonds may be left out.", "The remaining notes are on the crystal's structure and ground state.", "Learned potentials relaxed some other structures of this formula and put them higher, and DFT didn't calculate them, so one may still be lower."]}, "run_times": {"this_property": ["Our DFT code, r²SCAN single point, 5 runs: from 19 s (18 atoms, 32 k-points) to 1.8 min (90 atoms, 1 k-point, spin-polarised, charged cell) on 4 vCPUs (Intel Xeon), summing to 6.3 min.", "Our DFT code, HSE06 single point (18 atoms, 64 k-points): 1.8 min on 16 vCPUs (AMD EPYC).", "Our DFT code, r²SCAN single point with band energies (18 atoms, 64 k-points, bands at 4 k-points): 21 s on 4 vCPUs (AMD EPYC).", "Our DFT code, r²SCAN DFPT Γ-point phonons, permittivity and Born charges with their ground state (18 atoms, 72 k-points, further k-points of its own for the field's response): 2.1 min on 16 vCPUs (Intel Xeon).", "pydefect, finite-size charge corrections, 18 runs: 2 to 3 s each on 4 vCPUs (AMD EPYC), summing to 42 s.", "Its runs, timed or not, include those on the perfect crystal, and any on an element, but not those behind its hull of competing phases."]}}